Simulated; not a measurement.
{"formula": "Ba(AsF6)2", "space_group": "P1", "property": "refractive index and optical absorption", "method": {"name": "r²SCAN+rVV10 by independent particles, moved to HSE06's gap, without excitons, local fields, phonons or spin–orbit coupling", "program": "dft", "known_error": "In our tests on 54 crystals with direct gaps over 1.2 eV, it missed the refractive index measured below the gap by 3% on average, while Abbe numbers were about a quarter too high, and absorption near the edge was often only half the measured."}, "notes": ["Local fields would lower the index and the absorption most for light polarised perpendicular to its layers. In our tests on four layered semiconductors, that index less the one within the layers was 0.2 to 0.6 too high, so a large birefringence may be half the real one, and a small one many times too small or of the wrong sign.", "The onsets rest on HSE06's gap, which is too narrow in such halides, and leave out excitons, which lower a real edge and so take back part of that error. In our tests on five, that gap lay from 1.5 eV under the measured edge of absorption to 0.3 above it.", "The remaining notes are on the crystal's structure and ground state.", "The gap of a halide in r²SCAN+rVV10 is typically 25 to 35% too narrow, by our tests."], "values": {"refractive_index_at_long_wavelengths": 1.44, "electronic_permittivity": 2.08, "refractive_index_at_589_nm": 1.45, "birefringence_at_long_wavelengths": 0.007, "birefringence_at_589_nm": 0.007, "abbe_number": 100, "onset_of_direct_absorption_at_1_per_μm_eV": 8.45, "onset_above_band_gap_eV": 0.39, "onset_of_direct_absorption_at_10_per_μm_eV": 8.85, "direct_absorption_at_589_nm_per_μm": 0, "efficiency_of_an_ideal_solar_cell_0.5_μm_thick_by_direct_absorption_percent": 0.0}, "structure": {"cell": {"a": 4.907, "b": 5.307, "c": 9.556, "alpha": 76.6, "beta": 74.54, "gamma": 62.52}, "sites": [["Ba", "1a", 0, 0, 0], ["As", "1a", 0.4859, 0.5433, 0.2646], ["As", "1a", 0.9002, 0.6747, 0.7371], ["F", "1a", 0.0508, 0.512, 0.9065], ["F", "1a", 0.1001, 0.8836, 0.7138], ["F", "1a", 0.0845, 0.7476, 0.2861], ["F", "1a", 0.2105, 0.407, 0.652], ["F", "1a", 0.4546, 0.4612, 0.0965], ["F", "1a", 0.4509, 0.2412, 0.3538], ["F", "1a", 0.5191, 0.8523, 0.1496], ["F", "1a", 0.5228, 0.6446, 0.4104], ["F", "1a", 0.5892, 0.9331, 0.8489], ["F", "1a", 0.6913, 0.4653, 0.7942], ["F", "1a", 0.7356, 0.8453, 0.5885], ["F", "1a", 0.8889, 0.3548, 0.2093]], "relaxed_in": "r²SCAN+rVV10", "starting_structure": "a guess, made by putting other elements into another crystal's structure, and relaxing or resizing it with learned potentials"}, "ground_state": {"method": "r²SCAN+rVV10", "program": "dft", "energy_above_hull_meV_per_atom": 0, "magnetic_order": "none"}, "notes_on_the_results": {"notes": ["Every transition is moved up by 1.64 eV, which makes the least direct gap 8.10 eV, as in HSE06. The band gap in HSE06 is 8.06 eV, and without phonons nothing is absorbed between the two.", "The transition across r²SCAN+rVV10's least direct gap, at Γ, is weak: its Kane energy 2|p|²/m is 0.13 eV, as a mean over polarisations. That is summed over the 2 transitions within about 0.03 eV of the lowest. The first transition at that point whose mean Kane energy is 1 eV or more lies 0.44 eV higher.", "Direct absorption that is under 1 per μm, but can still matter in a thick piece, begins at the least direct gap of 8.10 eV.", "Some polarisation reaches 1 per μm at 8.32 eV, and at 8.53 eV all of them do, a spread of 0.22 eV. The first polarisation lies at 27° from b and the last at 16° from b, 39° apart.", "Up to 15 eV, the mean ε₂, smoothed, has peaks of 1.4 at 9.8 eV and 4.7 at 13.4 eV."]}, "run_times": {"this_property": ["HSE06 single point with band energies (15 atoms, 24 k-points, bands at 5 k-points): 17 s on 16 vCPUs (AMD EPYC).", "r²SCAN+rVV10 single point with independent-particle optics, 2 runs (15 atoms, 96 k-points): 19 s (1 k-point for the optics, 37 empty bands) and 2.8 min (54 empty bands) on 16 vCPUs (AMD EPYC).", "Together these used 54 vCPU-minutes."]}}